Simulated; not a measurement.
{"formula": "TlFe2PdCl8", "space_group": "C2/m", "property": "electric field gradients and quadrupole couplings", "method": {"name": "r²SCAN+U+rVV10 (U = 2.5 eV on Fe)", "program": "dft", "known_error": "In our tests on 74 crystals, none a known magnet or with a U, 83 quadrupole couplings lay typically 10% from the measured ones, but small ones can be far off, and in four salts with nearly degenerate d orbitals Fe's Mössbauer splittings were mostly 1.6 to 3 times too large."}, "notes": ["The gradients are for atoms at rest. Vzz is the tensor's principal value of largest size. A coupling is the size of eQVzz/h, for the isotope's tabulated quadrupole moment Q (Stone, IAEA, INDC(NDS)-0833, 2021). A site's number counts its element's sites in the structure's order.", "Spin–orbit coupling is left out, which can move the gradients at and beside Tl. In our tests it moved some heavy elements' by next to nothing, and Bi's in Bi₂Se₃ by over half.", "We haven't compared a gradient at Tl with measurement, so the known error doesn't cover it.", "The gradients are those of the magnetic state, whose order, uneven filling of the orbitals or slight distortion can give a site a gradient or an asymmetry that the structure's symmetry forbids. Where it makes a site's atoms differ, the largest is given. An NQR line leaves out the hyperfine field of that order, which would split it.", "The remaining notes are on the crystal's structure and ground state.", "r²SCAN+U+rVV10 can choose the wrong magnetic order, or give one to a crystal that really has none."], "caution": "Some of these results are doubtful; see the notes after them.", "values": {"sites": {"Tl": {"Vzz_1e21_V_per_m2": -8.94, "asymmetry": 0.1}, "Fe": {"Vzz_1e21_V_per_m2": 4.25, "asymmetry": 0.46}, "Pd": {"Vzz_1e21_V_per_m2": null}, "Cl1": {"Vzz_1e21_V_per_m2": 10.1, "asymmetry": 0.03, "Vzz_axis": "towards a neighbouring Fe", "isotope": "35Cl", "quadrupole_coupling_size_MHz": 19.9, "highest_NQR_line_MHz": 9.94}, "Cl2": {"Vzz_1e21_V_per_m2": 9.75, "asymmetry": 0.2, "Vzz_axis": "towards a neighbouring Fe", "isotope": "35Cl", "quadrupole_coupling_size_MHz": 19.3, "highest_NQR_line_MHz": 9.69}, "Cl3": {"Vzz_1e21_V_per_m2": 12.1, "asymmetry": 0.88, "Vzz_axis": "at 35° to its shortest bond (to Fe)", "isotope": "35Cl", "quadrupole_coupling_size_MHz": 24.0, "highest_NQR_line_MHz": 13.4}}}, "structure": {"cell": {"a": 12.613, "b": 6.67, "c": 8.045, "beta": 111.33}, "sites": [["Tl", "2a", 0, 0, 0], ["Fe", "4i", 0.1933, 0, 0.6635], ["Pd", "2d", 0, 0.5, 0.5], ["Cl", "4i", 0.1867, 0, 0.3874], ["Cl", "4i", 0.3693, 0, 0.8512], ["Cl", "8j", 0.0969, 0.2548, 0.7253]], "relaxed_in": "r²SCAN+U+rVV10 (U = 2.5 eV on Fe)", "starting_structure": "a calculated one from the Alexandria database"}, "ground_state": {"method": "r²SCAN+U+rVV10", "program": "dft", "energy_above_hull_meV_per_atom": 104, "magnetic_order": "antiferromagnetic"}, "notes_on_the_results": {"notes": ["In 10²¹ V/m², Vzz comes out as −15.3 (asymmetry 0.06) at Pd. That isn't given as a value, since it's what is left of large parts that cancel, on which our codes have disagreed.", "By Löwdin's projections, Cl1's p orbital along the axis of Vzz holds 1.73 electrons, and the two across it 1.90 each on average; Cl2's p orbital along the axis of Vzz holds 1.73 electrons, and the two across it 1.89 each on average; Cl3's p orbital along the axis of Vzz holds 1.70 electrons, and the two across it 1.88 each on average. These counts move charge from anions to cations, so they compare only between sites with like neighbours, and to about 0.03 electron. In our tests an imbalance of under 0.2 electron followed the gradient poorly.", "Where the asymmetry is near 1, Vzz's sign and axis say little.", "The remaining notes are on the crystal's structure and ground state.", "The crystal has moments on Pd, which has no U, and in our tests on such compounds the gap in r²SCAN+U+rVV10 was typically a third of HSE06's."]}, "run_times": {"this_property": ["r²SCAN+U+rVV10 single point with electric field gradients (24 atoms, 72 k-points, spin-polarised): 74 s on 16 vCPUs (Intel Xeon).", "r²SCAN+U+rVV10 single point (24 atoms, 72 k-points, spin-polarised): 83 s on 16 vCPUs (Intel Xeon).", "Together these used 42 vCPU-minutes."]}}